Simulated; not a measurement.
{"formula": "Y3Mg3CuSn2", "space_group": "P-62m", "property": "optical response and colour of a metal", "method": {"name": "r²SCAN", "program": "dft", "known_error": "In our tests on 21 metals, its reflectance near 633 nm missed the measured one by 4 percentage points in the median, but by 19 to 28 in copper, TiN and AuAl₂, and in an earlier test by 38 in VN."}, "notes": ["The spectrum is that of independent particles, without local fields or spin–orbit coupling. The free electrons' damping isn't calculated, but taken as 0.1 eV. The transitions between bands are smeared by 0.1 eV, and their lifetimes, which would smooth peaks and dips, are left out.", "A reflectance is a flat surface's at normal incidence, and the colour is that of its mirror reflection in daylight. They and ε are means over polarisations. The film is free-standing and has that mean ε, and the sunlight is AM1.5G. The sphere is far smaller than the wavelength, and a value for a range is a mean over photon energy. The dip is the lowest clear local minimum from 390 to 750 nm, and its place is only rough.", "The lowest plasmon is taken as the first energy at which ε₁ rises through zero with an ε₂ under 2, or under 5 if that zero is sharp. The strongest peak of energy loss can lie far higher. Over 8 eV ε₁ often grazes zero, so the plasmon can be many eV wide, and another zero could have counted. Its energy hasn't been tested against measurement."], "values": {"unscreened_plasma_energy_of_free_electrons_eV": 1.57, "least_unscreened_plasma_energy_over_polarisations_eV": 1.31, "polarisation_of_plasmon_and_onset": "along c", "lowest_plasmon_eV": 13.41, "interband_onset_eV": null, "reflectance_percent": {"450 nm": 48, "550 nm": 51, "633 nm": 56, "650 nm": 56}, "permittivity_at_633_nm": {"ε1": -5.4, "ε2": 26}, "dip_in_reflectance": {"wavelength_nm": 560, "reflectance_percent": 51}, "interband_ε2": {"0.5 eV": 24, "0.75 eV": 31, "1 eV": 27, "1.25 eV": 28, "1.5 eV": 25, "2 eV": 23, "3 eV": 11, "5 eV": 7.6}, "plasmonic_quality_−ε1/ε2_at_633_nm": 0.21, "colour_CIELAB": {"L*": 78, "a*": 0, "b*": 3, "C*": 3}, "sunlight_absorbed_by_an_opaque_piece_percent": 45, "daylight_through_a_10_nm_film_percent": 25, "width_of_hyperbolic_range_eV": 0.13, "absorption_of_a_small_sphere_in_water_um2_per_um3": {"400 to 700 nm": 17, "700 to 1350 nm": 4.7}, "mean_interband_ε2_from_800_to_2500_nm": 27}, "structure": {"cell": {"a": 7.466, "c": 4.437}, "sites": [["Y", "3f", 0.4041, 0, 0], ["Mg", "3g", 0.7671, 0, 0.5], ["Cu", "1a", 0, 0, 0], ["Sn", "2d", "1/3", "2/3", 0.5]], "relaxed_in": "r²SCAN", "starting_structure": "a guess, made by putting other elements into another crystal's structure, and relaxing or resizing it with learned potentials"}, "ground_state": {"method": "r²SCAN", "program": "dft", "energy_above_hull_meV_per_atom": 0, "magnetic_order": "none"}, "notes_on_the_results": {"notes": ["The free electrons' plasma energy is 1.57 eV (1.3 across c and 2.0 along c). The plasmon is given for light polarised along c, where the crystal conducts best. That polarisation's ε₁ first rises through zero at 1.04 eV, but with an ε₂ of 20 that is too damped to count as a plasmon. The lowest zero that is sharp, or has little loss, is the plasmon at 13.41 eV.", "For light polarised along c, the ε₂ of the transitions between bands is already over 1 at 0.3 eV, the lowest energy that is looked at, so no onset is given. A clear window, in which it stays under 1 just above the plasmon, is looked for only where the plasmon lies under 5 eV.", "At 633 nm, by axis, ε is −8.6 + 35i across c and 1.0 + 7.8i along c. Depending on the polarisation, it reflects 67% across c and 35% along c, a contrast of 31 points by the unrounded values.", "The absorption of a small sphere of it in water has no strong, clear peak between 0.5 and 5 eV, but rises to 71 μm² per μm³ by 5 eV. The sphere's plasmon needs ε₁ near −3.5 and a small ε₂.", "From 0.42 eV to 0.55 eV the crystal is hyperbolic: ε₁ is negative for one polarisation and positive for another, and in both larger in size than ε₂. The loss matters least at 0.48 eV, where ε is 29 + 21i across c and −51 + 40i along c. Its lower end is set by the positive ε₁, and just beyond it ε is 22 + 24i across c. Its upper end is set by the negative ε₁, and just beyond it ε is −24 + 26i along c."]}, "run_times": {"this_property": ["r²SCAN single point with independent-particle optics (9 atoms, 360 k-points, 75 empty bands): 60 min on 4 vCPUs (AMD EPYC)."]}}